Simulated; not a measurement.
{"formula": "K3In3OsO8", "space_group": "R-3m", "property": "refractive index and optical absorption", "method": {"name": "r²SCAN by independent particles, moved to HSE06's gap, without excitons, local fields, phonons or spin–orbit coupling", "program": "dft", "known_error": "In our test on PbTe, whose gap spin–orbit coupling nearly closes, this method falsely made it a solar cell of 28% efficiency."}, "notes": ["Spin–orbit coupling, which is left out, may change the gap and this spectrum.", "The onsets share the error of HSE06's gap. In our one test on a magnet of a 4d or 5d metal HSE06's gap was about 2 eV wider than the measured one, and in 44 magnetic insulators of 3d metals it missed by 0.7 eV on average.", "The remaining notes are on the crystal's structure and ground state.", "With spin–orbit coupling a gap in r²SCAN is usually too narrow, so it needn't be nearer the real one than the gap without.", "The magnetic orders were compared without spin–orbit coupling, which is strong on Os, and can change which is lowest.", "r²SCAN can choose the wrong magnetic order, or give one to a crystal that really has none."], "caution": "Some of these results are doubtful; see the notes after them.", "structure": {"cell": {"a": 6.537, "c": 18.37}, "sites": [["K", "9d", 0.5, 0, 0.5], ["In", "9e", 0.5, 0, 0], ["Os", "3a", 0, 0, 0], ["O", "6c", 0, 0, 0.2721], ["O", "18h", 0.1552, 0.8448, 0.0568]], "relaxed_in": "r²SCAN", "starting_structure": "a calculated one from the Alexandria database"}, "values": {"refractive_index_at_long_wavelengths": 1.97, "electronic_permittivity": 3.87, "refractive_index_at_589_nm": 1.91, "refractive_index_at_589_nm_by_polarisation": {"across c": 1.96, "along c": 1.83}, "birefringence_at_long_wavelengths": 0.218, "birefringence_at_589_nm": 0.398, "abbe_number": null, "onset_of_direct_absorption_at_1_per_μm_eV": 1.82, "onset_above_band_gap_eV": 0.13, "onset_of_direct_absorption_at_10_per_μm_eV": 4.1, "direct_absorption_at_589_nm_per_μm": 0.11, "efficiency_of_an_ideal_solar_cell_0.5_μm_thick_by_direct_absorption_percent": 16.1}, "ground_state": {"method": "r²SCAN", "program": "dft", "energy_above_hull_meV_per_atom": 56, "magnetic_order": "antiferromagnetic", "kind_of_order_is_decided_in_this_method": false}, "notes_on_the_results": {"notes": ["Spin–orbit coupling takes much of r²SCAN's gap, so this spectrum, which lacks it, may be far from the real one.", "Every transition is moved up by 1.23 eV, which makes the least direct gap 1.80 eV, as in HSE06. The band gap in HSE06 is 1.68 eV, and without phonons nothing is absorbed between the two.", "The transition across r²SCAN's least direct gap is forbidden or nearly so: its Kane energy 2|p|²/m is under 0.01 eV. No transition at that point up to 3.0 eV higher has a mean Kane energy of 1 eV.", "Some polarisation reaches 1 per μm at 1.80 eV, and each has done so by 2.27 eV. But they don't all reach it at once until 4.40 eV. By axis, it is first reached at 1.86 eV across c and 1.80 eV along c.", "Up to 9 eV, the mean ε₂, smoothed by 0.1 eV, has 7 peaks, of which the lowest in energy and the most prominent are 0.87 at 1.9 eV, 2.5 at 4.7 eV, 3.7 at 7.0 eV and 3.8 at 7.9 eV.", "Light of 589 nm lies above the direct gap, so the index there is the real part of a complex one, which we haven't tested and which can change fast with the wavelength. The mean index doesn't rise from 656 nm to 486, where it is 2.30 and 1.99, so it has no Abbe number.", "The mean indices, the absorption, its onsets and the efficiency are from n and k averaged over the three principal polarisations, whose permittivities are the eigenvalues of the complex tensor. The electronic permittivity is the mean of those eigenvalues in the static limit, and so needn't be the mean index squared. At 589 nm the three polarisations have indices of 1.75, 1.83 and 2.15, and coefficients 4πk/λ of 0.23, 0.01 and 0.09 per μm. The calculated state has less symmetry than the space group, so the principal polarisations aren't those that the space group singles out, and this spectrum is that of one domain. A figure across c is from ε averaged over that plane. The onsets that are given for single polarisations are for linear ones, which needn't be these. Where the polarisations differ much, a real film or powder can be far from their mean, depending on its grains' size and orientation.", "Sunlight (AM1.5G) offers 23.0 mA/cm² above the band gap of 1.68 eV, of which a film 500 nm thick on a mirror, with no reflection at its front, absorbs 12.8 by direct transitions. With only the radiative loss of a perfect absorber with that gap, a film's efficiency would be 16.1%. That is as uncertain as the absorption near the edge.", "The shift exceeds the gap that it corrects, so the strength of the absorption near the edge is uncertain. Where that absorption is strong, the index is uncertain too, even at long wavelengths. In a magnet one shift for all transitions is crude, and those within an ion's own shell, which colour many such crystals, are missing. If p, d or f levels of Os form a band edge, spin–orbit coupling mixes them, which can brighten a weak or forbidden transition, though not one that parity forbids, and can shrink the spread between polarisations.", "The order of its spins splits polarisations that the given structure makes alike, so the spread of the onsets is unsure, and the birefringence may owe something to that order.", "HSE06 can hold up moments and open a false gap in a compound of a 4d or 5d metal that is really a metal, as many ruthenates and molybdates are.", "The remaining notes are on the crystal's structure and ground state.", "The magnetic order is undecided, since the lowest states are too close to rank with confidence.", "The gap depends on the order: in r²SCAN and on the same k-points, another state, with a net moment of 2.0 μB per formula unit, has a gap that is 0.05 eV narrower.", "Without a U, the gap in r²SCAN of a compound with moments on an open d shell can be several times too narrow.", "By the formula's charges, its Os has four 5d electrons, and in an octahedron spin–orbit coupling usually leaves such an ion with no moment (J = 0). So the real crystal may well have no moments on Os, and no order of them. In our tests K₂OsBr₆ and Ba₂YIrO₆ kept their moments even with the coupling, though both are really non-magnetic (Warzanowski et al., doi:10.1103/PhysRevB.108.125120, 2023; and Hammerath et al., arXiv:1707.06027, 2017)."]}, "run_times": {"this_property": ["HSE06 single point with band energies (30 atoms, 24 k-points, bands at 5 k-points, spin-polarised): 98 s on 16 vCPUs (AMD EPYC).", "r²SCAN single point with independent-particle optics (30 atoms, 100 k-points, 235 bands, k·p interpolation between the k-points, spin-polarised): 66 s on 16 vCPUs (AMD EPYC).", "r²SCAN single point with independent-particle optics (30 atoms, 100 k-points, 1 k-point for the optics, 49 empty bands, spin-polarised): 31 s on 16 vCPUs (Intel Xeon).", "Together these used 52 vCPU-minutes."]}}